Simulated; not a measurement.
{"material": "Si₀.₂₅Ge₀.₇₅/Ge₀.₉₃₇₅Sn₀.₀₆₂₅ on Si₀.₂₅Ge₀.₇₅(001)", "family": "junctions of silicon, germanium and tin", "design": {"substrate": "Si0.25Ge0.75", "face": "001", "first": "Si0.25Ge0.75", "second": "Ge0.9375Sn0.0625"}, "junction": "Si₀.₂₅Ge₀.₇₅/Ge₀.₉₃₇₅Sn₀.₀₆₂₅ on Si₀.₂₅Ge₀.₇₅(001)", "substrate": "Si0.25Ge0.75", "face": "001", "method": "VASP. Each layer is strained to the substrate's lattice and relaxed in r²SCAN+rVV10. Its band edges are HSE06's, plus the shift that spin–orbit coupling gives the valence edge in r²SCAN. A superlattice of the two, relaxed in r²SCAN, lines them up. An alloy's conduction edge is the centre of its lowest unfolded valley. Its valence edge comes from the centre of its cell's three top levels, split again by the standard three-band formula, with its parents' calculated splitting under this strain and the cell's own strength of spin–orbit coupling.", "check_against_measurements": {"summary": "Against 19 measured junctions on (001), the barrier for holes missed by 0.10 eV on average, which passed narrowly. Most were measured by only one laboratory each, 17 have pure silicon as one side, and only three differ in tin, by up to 10%. The four barriers for electrons all join silicon to alloys with at most 35% germanium, so those in germanium-rich or tin alloys are unchecked, as are junctions of germanium with its tin alloys, the (110) face and the gaps.", "properties": {"barrier for holes": {"bar": "met", "least_change_taken_as_resolved": "0.2 eV"}, "barrier for electrons": {"bar": "missed, with only four measured junctions against the six needed, though those were 0.05 eV off on average", "least_change_taken_as_resolved": "0.2 eV"}}}, "limits": "The atoms are at rest and the interfaces abrupt. Each layer is taken as coherent and uniform, whether or not it could be grown so. This method's gaps are mostly too small, by up to about 0.3 eV in cubic III–V compounds, 0.5 in cubic II–VI ones and 0.9 in ZnO, so it can close a narrow gap that is really open. Against the centre of the top levels in cells of 256 atoms, in r²SCAN without spin–orbit coupling, an alloy's valence edge was mostly within 0.04 eV, but up to 0.12 too low in alloys of very unlike anions, whose highest, partly localised level lay up to 0.18 above it. The small cell also mixes the valleys, so the conduction edge can lie 0.3 eV above the cell's lowest level, and is then uncertain by about 0.1.", "definition": "A barrier is the step in energy that a carrier meets in passing from the first layer into the second, as the mean of the superlattice's two interfaces. For electrons it is the second layer's conduction edge less the first's, and for holes the first layer's valence edge less the second's.", "barriers_eV": {"HSE06": {"electrons": -0.023, "holes": -0.354}, "HSE06 with spin–orbit coupling": {"electrons": -0.023, "holes": -0.381}}, "alignment_as_calculated": "of type I, with both carriers in the second layer, though its smaller barrier is near enough to zero for the method's error to change the type", "first_layer": {"material": "Si0.25Ge0.75", "cell": "one special quasirandom structure of 32 atoms", "unstrained_a_by_Vegards_law_A": 5.596, "mean_strain_in_plane_percent": 0.0, "strain_along_growth_axis_percent": -0.19, "mean_tensile_stress_in_plane_GPa": 0.2, "mean_bond_lengths_A": {"Ge–Ge": 2.441, "Si–Ge": 2.403, "Si–Si": 2.367}, "band_gap_eV": {"HSE06": 1.003, "HSE06 with spin–orbit coupling": 0.925}, "HSE06_valleys_above_conduction_edge_eV": {"Δ": [0.05, 0.04, 0.0], "X": [0.18, 0.15, 0.09], "L": [0.11, 0.12, 0.1, 0.13], "Γ": [0.69]}, "splitting_of_top_two_valence_bands_from_its_parents_under_this_strain_eV": 0.0, "small_cells_own_highest_level_above_the_valence_edge_eV": 0.003, "structure_before_relaxing": {"cell_A": [[7.914, 0.0, 0.0], [0.0, 7.914, 0.0], [0.0, 0.0, 11.192]], "symbols": ["Ge", "Ge", "Ge", "Ge", "Si", "Ge", "Ge", "Ge", "Ge", "Ge", "Ge", "Ge", "Si", "Si", "Ge", "Ge", "Ge", "Ge", "Ge", "Si", "Ge", "Ge", "Ge", "Ge", "Ge", "Ge", "Si", "Ge", "Si", "Ge", "Si", "Si"], "positions_A": [[0.0, 0.0, 0.7], [1.978, 0.0, 2.098], [1.978, 1.978, 3.498], [0.0, 1.978, 4.896], [0.0, 0.0, 6.296], [1.978, 0.0, 7.694], [1.978, 1.978, 9.094], [0.0, 1.978, 10.492], [0.0, 3.957, 0.7], [1.978, 3.957, 2.098], [1.978, 5.935, 3.498], [0.0, 5.935, 4.896], [0.0, 3.957, 6.296], [1.978, 3.957, 7.694], [1.978, 5.935, 9.094], [0.0, 5.935, 10.492], [3.957, 0.0, 0.7], [5.935, 0.0, 2.098], [5.935, 1.978, 3.498], [3.957, 1.978, 4.896], [3.957, 0.0, 6.296], [5.935, 0.0, 7.694], [5.935, 1.978, 9.094], [3.957, 1.978, 10.492], [3.957, 3.957, 0.7], [5.935, 3.957, 2.098], [5.935, 5.935, 3.498], [3.957, 5.935, 4.896], [3.957, 3.957, 6.296], [5.935, 3.957, 7.694], [5.935, 5.935, 9.094], [3.957, 5.935, 10.492]]}, "structure_after_relaxing": {"cell_A": [[7.914, 0.0, 0.0], [0.0, 7.914, 0.0], [0.0, 0.0, 11.171]], "symbols": ["Ge", "Ge", "Ge", "Ge", "Si", "Ge", "Ge", "Ge", "Ge", "Ge", "Ge", "Ge", "Si", "Si", "Ge", "Ge", "Ge", "Ge", "Ge", "Si", "Ge", "Ge", "Ge", "Ge", "Ge", "Ge", "Si", "Ge", "Si", "Ge", "Si", "Si"], "positions_A": [[-0.004, -0.005, 0.7], [1.989, -0.004, 2.1], [2.006, 1.983, 3.525], [-0.0, 1.983, 4.945], [-0.008, -0.012, 6.29], [1.959, -0.006, 7.651], [1.974, 2.008, 9.035], [-0.0, 1.987, 10.468], [-0.008, 3.963, 0.706], [1.984, 3.962, 2.094], [1.974, 5.932, 3.51], [-0.024, 5.93, 4.917], [0.017, 3.968, 6.311], [1.984, 3.962, 7.631], [2.005, 5.904, 9.051], [-0.023, 5.928, 10.438], [3.963, -0.035, 0.668], [5.927, -0.027, 2.13], [5.909, 1.987, 3.533], [3.957, 2.009, 4.921], [3.965, 0.02, 6.262], [5.955, -0.028, 7.68], [5.94, 1.983, 9.057], [3.958, 1.982, 10.46], [3.967, 3.992, 0.674], [5.931, 3.985, 2.125], [5.938, 5.928, 3.517], [3.979, 5.905, 4.894], [3.938, 3.94, 6.284], [5.928, 3.983, 7.657], [5.91, 5.93, 9.072], [3.979, 5.932, 10.431]]}}, "second_layer": {"material": "Ge0.9375Sn0.0625", "cell": "one special quasirandom structure of 32 atoms", "unstrained_a_by_Vegards_law_A": 5.705, "mean_strain_in_plane_percent": -1.91, "strain_along_growth_axis_percent": 1.57, "mean_tensile_stress_in_plane_GPa": -2.9, "mean_bond_lengths_A": {"Ge–Ge": 2.438, "Ge–Sn": 2.561}, "band_gap_eV": {"HSE06": 0.626, "HSE06 with spin–orbit coupling": 0.521}, "HSE06_valleys_above_conduction_edge_eV": {"L": [0.0, 0.01, 0.01, 0.0], "Γ": [0.1], "Δ": [0.13, 0.13, 0.44], "X": [0.26, 0.3, 0.58]}, "splitting_of_top_two_valence_bands_from_its_parents_under_this_strain_eV": 0.129, "small_cells_own_highest_level_above_the_valence_edge_eV": 0.012, "structure_before_relaxing": {"cell_A": [[7.914, 0.0, 0.0], [0.0, 7.914, 0.0], [0.0, 0.0, 11.619]], "symbols": ["Ge", "Ge", "Ge", "Ge", "Ge", "Ge", "Ge", "Ge", "Ge", "Ge", "Ge", "Ge", "Ge", "Ge", "Ge", "Ge", "Ge", "Ge", "Ge", "Ge", "Ge", "Sn", "Ge", "Ge", "Ge", "Ge", "Ge", "Ge", "Ge", "Ge", "Ge", "Sn"], "positions_A": [[0.0, 0.0, 0.726], [1.978, 0.0, 2.179], [1.978, 1.978, 3.631], [0.0, 1.978, 5.083], [0.0, 0.0, 6.536], [1.978, 0.0, 7.988], [1.978, 1.978, 9.44], [0.0, 1.978, 10.893], [0.0, 3.957, 0.726], [1.978, 3.957, 2.179], [1.978, 5.935, 3.631], [0.0, 5.935, 5.083], [0.0, 3.957, 6.536], [1.978, 3.957, 7.988], [1.978, 5.935, 9.44], [0.0, 5.935, 10.893], [3.957, 0.0, 0.726], [5.935, 0.0, 2.179], [5.935, 1.978, 3.631], [3.957, 1.978, 5.083], [3.957, 0.0, 6.536], [5.935, 0.0, 7.988], [5.935, 1.978, 9.44], [3.957, 1.978, 10.893], [3.957, 3.957, 0.726], [5.935, 3.957, 2.179], [5.935, 5.935, 3.631], [3.957, 5.935, 5.083], [3.957, 3.957, 6.536], [5.935, 3.957, 7.988], [5.935, 5.935, 9.44], [3.957, 5.935, 10.893]]}, "structure_after_relaxing": {"cell_A": [[7.914, 0.0, 0.0], [0.0, 7.914, 0.0], [0.0, 0.0, 11.589]], "symbols": ["Ge", "Ge", "Ge", "Ge", "Ge", "Ge", "Ge", "Ge", "Ge", "Ge", "Ge", "Ge", "Ge", "Ge", "Ge", "Ge", "Ge", "Ge", "Ge", "Ge", "Ge", "Sn", "Ge", "Ge", "Ge", "Ge", "Ge", "Ge", "Ge", "Ge", "Ge", "Sn"], "positions_A": [[0.002, 0.0, 0.722], [1.962, 0.016, 2.197], [1.962, 1.995, 3.622], [0.015, 1.994, 5.046], [0.078, 0.013, 6.416], [1.959, 0.021, 7.931], [1.976, 1.981, 9.416], [0.015, 1.994, 10.889], [0.02, 3.958, 0.743], [1.963, 3.942, 2.197], [1.977, 5.919, 3.601], [0.014, 5.916, 5.048], [-0.001, 3.937, 6.501], [1.962, 3.941, 7.944], [1.897, 5.941, 9.327], [0.026, 5.92, 10.879], [3.957, 0.086, 0.805], [5.953, 0.016, 2.196], [5.952, 1.98, 3.642], [3.941, 1.994, 5.046], [3.871, -0.001, 6.438], [5.946, 0.016, 7.948], [5.93, 2.06, 9.505], [3.936, 1.998, 10.902], [3.944, 3.879, 0.827], [5.955, 3.943, 2.196], [5.936, 5.935, 3.622], [3.941, 5.917, 5.047], [3.957, 3.955, 6.521], [5.951, 3.932, 7.954], [6.028, 5.843, 9.416], [3.941, 5.925, 10.884]]}}, "superlattice_before_relaxing": {"cell_A": [[7.914, 0.0, 0.0], [0.0, 7.914, 0.0], [0.0, 0.0, 34.141]], "symbols": ["Ge", "Ge", "Ge", "Ge", "Si", "Ge", "Ge", "Ge", "Ge", "Ge", "Ge", "Ge", "Si", "Si", "Ge", "Ge", "Ge", "Ge", "Ge", "Si", "Ge", "Ge", "Ge", "Ge", "Ge", "Ge", "Si", "Ge", "Si", "Ge", "Si", "Si", "Ge", "Ge", "Ge", "Ge", "Ge", "Ge", "Ge", "Ge", "Ge", "Ge", "Ge", "Si", "Ge", "Ge", "Si", "Ge", "Ge", "Ge", "Ge", "Ge", "Ge", "Ge", "Ge", "Ge", "Ge", "Ge", "Ge", "Ge", "Ge", "Ge", "Ge", "Ge", "Ge", "Ge", "Ge", "Ge", "Ge", "Sn", "Ge", "Ge", "Ge", "Ge", "Ge", "Ge", "Ge", "Ge", "Ge", "Sn", "Ge", "Ge", "Ge", "Ge", "Ge", "Ge", "Ge", "Ge", "Ge", "Ge", "Ge", "Ge", "Ge", "Ge", "Ge", "Ge"], "positions_A": [[7.91, 7.909, 0.7], [1.989, 7.91, 2.1], [2.006, 1.983, 3.525], [7.913, 1.983, 4.945], [7.906, 7.902, 6.29], [1.959, 7.908, 7.651], [1.974, 2.008, 9.035], [7.914, 1.987, 10.468], [7.906, 3.963, 0.706], [1.984, 3.962, 2.094], [1.974, 5.932, 3.51], [7.89, 5.93, 4.917], [0.017, 3.968, 6.311], [1.984, 3.962, 7.631], [2.005, 5.904, 9.051], [7.891, 5.928, 10.438], [3.963, 7.879, 0.668], [5.927, 7.887, 2.13], [5.909, 1.987, 3.533], [3.957, 2.009, 4.921], [3.965, 0.02, 6.262], [5.955, 7.886, 7.68], [5.94, 1.983, 9.057], [3.958, 1.982, 10.46], [3.967, 3.992, 0.674], [5.931, 3.985, 2.125], [5.938, 5.928, 3.517], [3.979, 5.905, 4.894], [3.938, 3.94, 6.284], [5.928, 3.983, 7.657], [5.91, 5.93, 9.072], [3.979, 5.932, 10.431], [7.91, 7.909, 11.871], [1.989, 7.91, 13.271], [2.006, 1.983, 14.697], [7.913, 1.983, 16.116], [7.906, 3.963, 11.877], [1.984, 3.962, 13.265], [1.974, 5.932, 14.682], [7.89, 5.93, 16.088], [3.963, 7.879, 11.839], [5.927, 7.887, 13.302], [5.909, 1.987, 14.704], [3.957, 2.009, 16.092], [3.967, 3.992, 11.845], [5.931, 3.985, 13.297], [5.938, 5.928, 14.688], [3.979, 5.905, 16.066], [0.002, 0.0, 17.479], [1.962, 0.016, 18.954], [1.962, 1.995, 20.379], [0.015, 1.994, 21.803], [0.078, 0.013, 23.173], [1.959, 0.021, 24.688], [1.976, 1.981, 26.173], [0.015, 1.994, 27.646], [0.02, 3.958, 17.5], [1.963, 3.942, 18.954], [1.977, 5.919, 20.358], [0.014, 5.916, 21.804], [7.913, 3.937, 23.257], [1.962, 3.941, 24.7], [1.897, 5.941, 26.084], [0.026, 5.92, 27.635], [3.957, 0.086, 17.562], [5.953, 0.016, 18.953], [5.952, 1.98, 20.399], [3.941, 1.994, 21.803], [3.871, 7.913, 23.195], [5.946, 0.016, 24.705], [5.93, 2.06, 26.262], [3.936, 1.998, 27.658], [3.944, 3.879, 17.584], [5.955, 3.943, 18.953], [5.936, 5.935, 20.379], [3.941, 5.917, 21.804], [3.957, 3.955, 23.278], [5.951, 3.932, 24.711], [6.028, 5.843, 26.173], [3.941, 5.925, 27.641], [0.002, 0.0, 29.068], [1.962, 0.016, 30.543], [1.962, 1.995, 31.968], [0.015, 1.994, 33.393], [0.02, 3.958, 29.089], [1.963, 3.942, 30.543], [1.977, 5.919, 31.947], [0.014, 5.916, 33.394], [3.957, 0.086, 29.152], [5.953, 0.016, 30.542], [5.952, 1.98, 31.988], [3.941, 1.994, 33.392], [3.944, 3.879, 29.174], [5.955, 3.943, 30.542], [5.936, 5.935, 31.968], [3.941, 5.917, 33.393]]}, "superlattice_after_relaxing": {"cell_A": [[7.914, 0.0, 0.0], [0.0, 7.914, 0.0], [0.0, 0.0, 34.141]], "symbols": ["Ge", "Ge", "Ge", "Ge", "Si", "Ge", "Ge", "Ge", "Ge", "Ge", "Ge", "Ge", "Si", "Si", "Ge", "Ge", "Ge", "Ge", "Ge", "Si", "Ge", "Ge", "Ge", "Ge", "Ge", "Ge", "Si", "Ge", "Si", "Ge", "Si", "Si", "Ge", "Ge", "Ge", "Ge", "Ge", "Ge", "Ge", "Ge", "Ge", "Ge", "Ge", "Si", "Ge", "Ge", "Si", "Ge", "Ge", "Ge", "Ge", "Ge", "Ge", "Ge", "Ge", "Ge", "Ge", "Ge", "Ge", "Ge", "Ge", "Ge", "Ge", "Ge", "Ge", "Ge", "Ge", "Ge", "Ge", "Sn", "Ge", "Ge", "Ge", "Ge", "Ge", "Ge", "Ge", "Ge", "Ge", "Sn", "Ge", "Ge", "Ge", "Ge", "Ge", "Ge", "Ge", "Ge", "Ge", "Ge", "Ge", "Ge", "Ge", "Ge", "Ge", "Ge"], "positions_A": [[7.901, 7.908, 0.709], [1.99, 7.922, 2.098], [2.001, 1.988, 3.533], [7.913, 1.986, 4.955], [7.906, 7.899, 6.291], [1.959, 7.907, 7.655], [1.973, 2.012, 9.037], [7.917, 1.993, 10.481], [7.908, 3.968, 0.677], [1.981, 3.955, 2.081], [1.98, 5.932, 3.496], [7.893, 5.929, 4.91], [0.018, 3.973, 6.314], [1.985, 3.963, 7.633], [2.006, 5.901, 9.056], [7.892, 5.921, 10.447], [3.974, 7.913, 0.678], [5.928, 7.89, 2.145], [5.915, 1.996, 3.536], [3.959, 2.013, 4.921], [3.967, 0.021, 6.263], [5.957, 7.885, 7.687], [5.943, 1.985, 9.066], [3.955, 1.984, 10.464], [3.966, 3.962, 0.662], [5.936, 3.986, 2.109], [5.936, 5.923, 3.515], [3.979, 5.903, 4.894], [3.939, 3.941, 6.287], [5.929, 3.985, 7.661], [5.911, 5.928, 9.08], [3.979, 5.929, 10.436], [7.915, 7.907, 11.872], [1.99, 7.905, 13.28], [2.013, 1.974, 14.712], [7.91, 1.968, 16.107], [7.906, 3.964, 11.904], [1.992, 3.964, 13.291], [1.979, 5.938, 14.711], [7.878, 5.941, 16.096], [3.958, 7.877, 11.839], [5.927, 7.885, 13.289], [5.901, 1.966, 14.711], [3.961, 1.97, 16.116], [3.967, 3.993, 11.856], [5.922, 3.983, 13.321], [5.934, 5.944, 14.694], [3.992, 5.943, 16.092], [-0.007, -0.005, 17.544], [1.988, -0.008, 18.951], [1.99, 2.006, 20.333], [0.022, 1.999, 21.756], [0.081, 0.023, 23.15], [1.952, 0.023, 24.681], [1.974, 1.981, 26.168], [0.02, 2.0, 27.642], [-0.02, 3.957, 17.517], [1.987, 3.961, 18.893], [1.985, 5.904, 20.354], [0.017, 5.912, 21.798], [7.915, 3.928, 23.241], [1.956, 3.938, 24.696], [1.894, 5.94, 26.076], [0.031, 5.916, 27.634], [3.963, 0.019, 17.513], [5.924, 0.001, 18.968], [5.921, 1.979, 20.391], [3.932, 1.998, 21.81], [3.866, 7.913, 23.196], [5.95, 0.018, 24.7], [5.931, 2.063, 26.263], [3.931, 2.005, 27.657], [3.974, 3.936, 17.487], [5.924, 3.951, 18.959], [5.925, 5.931, 20.395], [3.935, 5.911, 21.816], [3.954, 3.953, 23.287], [5.956, 3.928, 24.705], [6.031, 5.839, 26.171], [3.936, 5.92, 27.64], [0.005, 0.003, 29.053], [1.959, 0.024, 30.532], [1.953, 1.963, 32.011], [-0.014, 1.97, 33.435], [0.033, 3.956, 29.097], [1.956, 3.937, 30.593], [1.976, 5.954, 31.961], [-0.005, 5.949, 33.389], [3.956, 0.09, 29.142], [5.958, 0.02, 30.521], [5.965, 1.978, 31.97], [3.974, 1.973, 33.385], [3.927, 3.877, 29.189], [5.958, 3.943, 30.529], [5.94, 5.941, 31.94], [3.964, 5.944, 33.376]]}, "run_times": ["r²SCAN+rVV10 relaxation of a strained layer in VASP, 2 runs (32 atoms): 1,491 to 2,156 s each on 16 vCPUs (AMD EPYC).", "r²SCAN and HSE06 levels of a strained layer in VASP, 2 runs (32 atoms): 3,359 to 3,606 s each on 16 vCPUs (AMD EPYC).", "r²SCAN levels of a strained layer, without and with spin–orbit coupling, in VASP, 2 runs (32 atoms): 682 to 1,006 s each on 16 vCPUs (AMD EPYC, Intel Xeon).", "r²SCAN relaxation of the superlattice in VASP (96 atoms): 2,587 s on 60 vCPUs (AMD EPYC)."]}